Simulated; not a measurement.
{"formula": "Ag6TeO6", "space_group": "R-3", "property": "lattice thermal conductivity", "of": {"temperature_K": 300}, "method": {"name": "the phonons' Boltzmann equation with three-phonon, four-phonon and isotope scattering, and wave-like tunnelling between branches, on forces from r²SCAN", "program": "The DFT code, phono3py 4.13 and FourPhonon 1.3, with our own scripts for the force constants", "known_error": "In our test of r²SCAN near 300 K on 7 crystals with such strongly damped phonons, it was typically a factor of 1.4 from the measured value, and mostly too low."}, "notes": ["The crystal is taken as perfectly ordered, and any mixing of its elements on one kind of site, as in a solid solution, would usually lower the conductivity, and greatly if their masses differ widely.", "The conductivity is a mean over directions, for the perfect lattice as it is at 0 K, whether or not that survives to this temperature.", "The force constants were fitted to the forces in 108 randomly displaced supercells, with Born charges found by perturbation theory with r²SCAN.", "The strongest bonds set the cubic forces' share, which says little of a loosely held atom.", "The carriers' medians are weighted by the heat that each mode carries, and that of the free path needn't be the product of the other two. These medians follow whichever modes still carry the heat, so more scattering can raise them.", "Branches are counted from the lowest at each wavevector.", "The phonons' mesh has 675 wavevectors, and a listed mode's share of the heat is that of all its equivalent wavevectors together. The modes nearest Γ also stand for the longer waves that the mesh misses, so their shares, and those of the lowest frequencies, depend on the mesh. The four-phonon rates are sampled at random, so the lifetime and share of a mode that is scattered mostly that way can be far off.", "Tunnelling between branches is in the conductivity, and is left out of the shares of the heat and of the medians.", "Wavevectors q are in the reciprocal axes of the conventional cell.", "The values leave out spin–orbit coupling.", "The remaining notes are on the crystal's structure and ground state.", "r²SCAN puts Cu's and Ag's filled d levels too high, so such a compound's gap is typically 0.8 to 1.5 eV too narrow, and can close."], "caution": "Some of these results are doubtful; see the notes after them.", "structure": {"cell": {"a": 10.262, "c": 6.113}, "sites": [["Ag", "18f", 0.0878, 0.277, 0.6272], ["Te", "3a", 0, 0, 0], ["O", "18f", 0.0869, 0.1768, 0.1897]], "relaxed_in": "r²SCAN", "starting_structure": "a guess, made by putting other elements into another crystal's structure, and relaxing or resizing it with learned potentials"}, "values": {"conductivity_W_per_m_K": 1.2, "conductivity_by_axis_W_per_m_K": {"a": 1.3, "b": 1.3, "c": 0.86}, "isotopically_pure_conductivity_W_per_m_K": 1.2, "conductivity_in_100_nm_grains_W_per_m_K": 1.1, "conductivity_by_axis_within_one_100_nm_grain_W_per_m_K": {"a": 1.3, "b": 1.3, "c": 0.8}, "frequency_below_which_heat_is_carried_in_100_nm_grains_cm-1": {"50%": 93, "90%": 301}, "percent_of_heat_by_the_lowest_three_branches_in_100_nm_grains": 32, "lattice_thermal_diffusivity_mm2_per_s": 0.48, "isochoric_heat_capacity_MJ_per_m3_K": 2.46, "heat_carriers": {"median_free_path_nm": 1.6, "median_speed_km_per_s": 1.7, "median_lifetime_ps": 0.99, "percent_of_heat_capacity_that_carries_half_the_heat": 7.4}, "frequency_below_which_heat_is_carried_cm-1": {"50%": 79, "90%": 295}, "percent_of_heat_by_frequency_cm-1": {"0 to 50": 39, "50 to 100": 16, "100 to 150": 9, "150 to 200": 13, "200 to 250": 7, "250 to 300": 6, "300 to 350": 2, "350 to 400": 1, "400 to 450": 2, "over 450": 5}, "percent_of_heat_by_branch": {"1": 11, "2": 13, "3": 12, "4": 3, "5": 3, "6": 2, "7 to 39": 57}, "modes_that_carry_the_most_heat": [{"branch": 2, "at": "q = (1/5, 0, 0)", "equivalent_wavevectors": 6, "frequency_cm-1": 14, "speed_km_per_s": 2.1, "lifetime_ps": 23, "percent_of_heat": 4.6}, {"branch": 3, "at": "q = (1/5, 0, 0)", "equivalent_wavevectors": 6, "frequency_cm-1": 27, "speed_km_per_s": 3.3, "lifetime_ps": 8.1, "percent_of_heat": 4.2}, {"branch": 1, "at": "q = (0, 1/5, 1/9)", "equivalent_wavevectors": 6, "frequency_cm-1": 14, "speed_km_per_s": 2.1, "lifetime_ps": 13, "percent_of_heat": 2.2}, {"branch": 3, "at": "q = (0, 0, 1/9)", "equivalent_wavevectors": 2, "frequency_cm-1": 18, "speed_km_per_s": 2.9, "lifetime_ps": 16, "percent_of_heat": 1.8}, {"branch": 1, "at": "q = (1/5, 0, 0)", "equivalent_wavevectors": 6, "frequency_cm-1": 12, "speed_km_per_s": 2.0, "lifetime_ps": 9.4, "percent_of_heat": 1.7}, {"branch": 3, "at": "q = (0, 1/5, 1/9)", "equivalent_wavevectors": 6, "frequency_cm-1": 30, "speed_km_per_s": 2.9, "lifetime_ps": 4.4, "percent_of_heat": 1.4}, {"branch": 2, "at": "q = (0, 1/5, 1/9)", "equivalent_wavevectors": 6, "frequency_cm-1": 22, "speed_km_per_s": 2.0, "lifetime_ps": 5.7, "percent_of_heat": 0.9}, {"branch": 2, "at": "q = (1/5, 0, 2/9)", "equivalent_wavevectors": 6, "frequency_cm-1": 19, "speed_km_per_s": 1.8, "lifetime_ps": 8.2, "percent_of_heat": 0.8}], "heat_capacity_weighted_anharmonic_linewidth_percent_of_frequency": 7.0, "cubic_forces_at_classical_thermal_displacements_percent_of_harmonic": 19, "four_phonon_percent_of_heat_carrying_phonons_scattering": 20, "tunnelling_percent_of_conductivity": 34}, "ground_state": {"method": "r²SCAN", "program": "dft", "energy_above_hull_meV_per_atom": 0, "magnetic_order": "none"}, "notes_on_the_results": {"notes": ["The conductivity would be 17% higher without four-phonon scattering, and 1% higher in the relaxation-time approximation.", "Our own correction for the longest sound waves, which phono3py's mesh samples poorly, gives 5% of the conductivity.", "The grains' walls are taken to scatter every phonon. The conductivity in grains includes 0.40 W/(m K) of tunnelling, which was calculated again with the walls' scattering added to the modes' widths. The values by axis within one grain include tunnelling.", "Tunnelling isn't calculated again for the mean values without four-phonon scattering and with one isotope of each element, but is held at 0.40 W/(m K).", "By the fitted force constants, the lowest optical mode at Γ is 51 cm⁻¹, moving the atoms mostly perpendicular to c, with 100% of its kinetic energy on Ag; and the lowest mode of the waves that double the cell, at q = (1/2, 0, 1/2), is 21 cm⁻¹, moving the atoms mostly perpendicular to c, with 79% of its kinetic energy on Ag and 13% on Te. Under 40 cm⁻¹ the fit can be off by tens of cm⁻¹, and can hide a weak instability. A mode can be low because its atoms are heavy, so these shares needn't show which atom is held most loosely.", "At 300 K its phonons are strongly damped. Heat then also shifts their frequencies, which is left out, and can change the value by a third or more.", "A separate calculation of its harmonic spectrum, by frozen waves, found no imaginary mode at its own wavevectors.", "The remaining notes are on the crystal's structure and ground state.", "The crystal's relaxation moved far from the starting structure."]}, "run_times": {"this_property": ["Drawing of randomly displaced supercells: 2 s on 4 vCPUs (AMD EPYC).", "r²SCAN single point, 112 runs: from 16 s (52 atoms, 16 k-points) to 99 s (65 atoms, 72 k-points) on 16 vCPUs (AMD EPYC), summing to 62 min.", "r²SCAN DFPT permittivity and Born charges with their ground state (13 atoms, 5×5×5 k-mesh, further k-points of its own for the field's response): 44 s on 16 vCPUs (AMD EPYC).", "phono3py and FourPhonon, phonon Boltzmann transport with three-phonon scattering and randomly sampled four-phonon processes, after a fit of force constants to given forces (13 atoms, 675 three-phonon q-points): 4.0 min on 16 vCPUs (AMD EPYC).", "Together these used 18 vCPU-hours."]}}